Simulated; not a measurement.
{"subject": "A step of wet etching: the Si–O bond of SiF₃–OAl(OH)₂(H₂O), attacked in water by H₃PO₄, with 3 further water molecules", "context": "The cluster is a free molecule that stands for one site of a silicate of Al, with no lattice to hold it. A metal starts with at most four neighbours here, fewer than it has in many solids, and so may react far more easily than its film. Its levels include its uptake of water, which is taken to be fast, so they aren't like for like with a nonmetal's. It can take up only the case's own few waters, which it shares with any second metal, so it may still have too few. The etchant is met in hot phosphoric acid. Clusters and etchants are crossed systematically, so this needn't be a workable etch, and one step's rate isn't a film's etch rate.", "cluster_smiles": "[OH][Al]([OH])(<-[OH2])[O:2][Si:1](F)(F)F", "etchant_smiles": "[OH:3]P(O)(O)=O", "numbered_atoms": "1 is the centre, 2 leaves it, and 3 or an atom like it attacks. Protons on N, O, S and halogens are free to move, so the names are of the starting forms.", "total_charge": 0, "method": {"search": "A learned potential (OrbMol-v2), with a correction for the solvent that we fitted to DFT, searched at random for the complexes, intermediates and saddles, with protons passing directly or by way of the other molecules. It kept only paths on which the named etchant breaks the named bond, though a water may bind the centre too, and which leave the cluster's other bonds whole. So an attack by another of the molecules, on another bond or on a capping group may be faster. It also left out structures with a further bridge to a metal, which can be much lower. Most of that search ran on a quicker network that we taught to copy the potential, which then refined the lowest. A second search tried more of the waters on each metal, and other ways of sharing them and their protons, at the minima and saddles of the likelier paths, and a third did so again at those that then seemed to decide the barrier. DFT converged those that seemed clearly lower, and ωB97M-V chose among them. B3LYP-D4 binds each of a metal's ligands about 10 kJ/mol more weakly than ωB97M-V. That, and its liking for H₃O⁺, were then allowed for in choosing those forms, the paths and the side wells. All structures are closed shells, so no path by way of radicals, or of the solid's own electrons and holes, was searched.", "structures_and_vibrations": "B3LYP-D4 in PySCF, in a C-PCM continuum of water with SMD's radii (but at least 2 Å for metals), then converged the lowest candidates, followed each saddle downhill to both its ends by relaxations in short steps, and gave the vibrations, by differences of its forces. Its basis is def2-SVP on H to F, and def2-TZVP on heavier atoms without the main groups' f functions, with diffuse functions on N, chalcogens and halogens. Every structure, vibration and energy here is from DFT or beyond. ", "energies": "Final energies are single points by PySCF, in the def2-TZVPD basis with density fitting, in SMD's continuum of water at 25 °C, with SMD18's radii for Br and I and at least 2 Å for each metal. Elements past Kr have def2's scalar-relativistic core potentials, and there is no other relativity, no spin–orbit coupling and no counterpoise correction. The second continuum is C-PCM, with 1.2 times the van der Waals radii (1.32 Å for H, and at least 2.4 Å for metals) and no surface tensions. The values in a vacuum are on the same structures. There most ions with two or more negative charges don't bind their last electrons, which only the basis holds in. CCSD(T) is a composite estimate of its basis limit in a vacuum, with ωB97M-V's solvation energy added: Hartree–Fock in quadruple zeta, MP2's correlation extrapolated from triple and quadruple zeta (both by PySCF), and Psi4's DLPNO-CCSD(T) less its local MP2 in triple zeta, with its normal cut-offs, but for a tight one on pairs and looser ones on triples. The bases are jun-cc-pV(n+d)Z for H, B to F and Al to Cl, cc-pwCVnZ for the d block, and aug-cc-pwCVnZ less its highest diffuse shell for the heavier p block, with core potentials from Cu on. The d block's outer cores and the heavier p block's d shells are correlated, and other cores are frozen. On 14 small reactions of ours, the local approximation was 0.014 eV (0.6% of their mean size) from canonical CCSD(T) on average, and at most 0.04 eV (3%), and bound every complex a little too weakly.", "charges_and_bond_orders": "Charges, Wiberg's bond orders (both in intrinsic atomic orbitals) and frontier levels are ωB97M-V's in SMD. Atoms are numbered by their lines in that point's own structure, and angles are in degrees.", "free_energies": "A free energy adds to each method's energy the zero-point and thermal terms of a rigid rotor and harmonic oscillator, with Grimme's free-rotor entropy for soft modes, at 1 mol/L. Each state is the lowest arrangement that was found for it, with no symmetry number or entropy of conformers, so values are for one bond. Changes of conformer and of hydrogen bonds, the moves of protons away from an intermediate's centre or within the reactants' and products' complexes, and a metal's uptake of water are all taken to be fast.", "barriers_and_rates": "The barrier is the largest rise in free energy along the path, from the separate reactants, their complex, or any intermediate that is reached before that rise's top. B3LYP-D4, with estimated thermal terms, judges which minima off the path are so reached. But where such a minimum seemed deep enough to raise the barrier, and its way in lay within about 30 kJ/mol of that top, ωB97M-V at 25 °C settles it for all methods. Every method's barrier is along the path that is lowest by ωB97M-V, which needn't be its own lowest. Rates are Eyring's, with no tunnelling or recrossing. The continuum is that of pure water at 25 °C at every temperature, which is a rough stand-in for a hot or concentrated bath, and its own entropy is counted in the energy. Bringing molecules together costs a gas's entropy here, so a barrier from the separate reactants probably grows too fast with temperature, by roughly 15 kJ/mol in 100 K, and these rates give no reliable activation energy."}, "known_errors": "These calculations missed their check against measurements, in every method. On 31 measured rates of molecules in water, ωB97M-V's barriers are 13 kJ/mol (17%) off on average, which is over a hundredfold in rate. It orders 49 of 53 clearly different pairs of molecules' rates rightly, but its differences are about as far off as the measured ones are large. Against 19 etch rates of Si, Ge and their compounds, each taken as one site's barrier, it's 27 kJ/mol (30%) off, and orders only 16 of 21 clear pairs rightly, so it doesn't predict selectivities. Its 22 activation energies are 30 kJ/mol (51%) too low on average. No molecule tested an oxidation, fluoride's attack on Si, or any bond of Si or Ge but Si–O, and nothing tested HfO₂, ZrO₂, a low-k film or any III–V compound but AlN. For Si–O bonds, ωB97M-V's barriers are 13 kJ/mol (19%) too high on average for four methylsiloxanes with H₃O⁺ and OH⁻, but 30 (30%) too low against six etch rates of silica. In our own tests, three new searches in place of the one, with an earlier and less thorough way of following them up, moved 102 barriers by 4 kJ/mol (6%) on average, 13 of them by over 10, and by at most 26. Converging and vibrating the structures again in a triple-zeta basis on every atom moved 21 smaller cases' barriers by 1.2 kJ/mol (1.4%) on average, and by at most 4. The forces leave out the grid's response. Adding it, on a finer grid, moved 34 structures' free energies by 0.3 kJ/mol on average (0.4% of a typical barrier), and by at most 3.", "separate_reactants": {"about": "The zero of every level is the cluster alone at 1 mol/L, and the etchant together with its waters at 1 mol/L, each in the continuum. Its metal has taken up no more water there, so the other levels include any that it then binds.", "cluster": {"centre": "Si6", "centre's_charge": 2.13, "centre's_neighbours": [{"atoms": "Si6–O5", "group": "O(Al), which leaves", "length_ang": 1.558, "bond_order": 0.89, "charge": -1.06, "hydrogen_bonds_accepted": 0}, {"atoms": "Si6–F7", "group": "F", "length_ang": 1.594, "bond_order": 0.65, "charge": -0.57, "hydrogen_bonds_accepted": 0, "angle_from_the_leaving_atom": 113}, {"atoms": "Si6–F8", "group": "F", "length_ang": 1.595, "bond_order": 0.64, "charge": -0.57, "hydrogen_bonds_accepted": 0, "angle_from_the_leaving_atom": 114}, {"atoms": "Si6–F9", "group": "F", "length_ang": 1.594, "bond_order": 0.65, "charge": -0.57, "hydrogen_bonds_accepted": 0, "angle_from_the_leaving_atom": 113}], "highest_filled_eV": -11.06, "lowest_empty_eV": 0.412, "imaginary_modes_counted_as_real_per_cm": ["29i"]}, "etchant_with_its_waters": {"molecules": "H₃PO₄ + 3 H₂O", "highest_filled_eV": -11.023, "imaginary_modes_counted_as_real_per_cm": ["14i"]}}, "mechanism": "associative: the centre takes a new group, and the bond breaks afterwards", "lowest_path_found": [{"point": "the reactants' complex", "molecules": "AlSiH₉O₆F₃⁺ + H₂PO₄⁻ + H₂O", "free_energy_at_25_C_kJ_per_mol": {"ωB97M-V": -25.6, "PBE0-D3(BJ)": -20.4, "r²SCAN-D4": -34.8, "LC-ωPBE-D3(BJ)": -23.3, "ωB97M-V in C-PCM": -22.1}, "energy_without_thermal_terms_by_ωB97M-V_kJ_per_mol": -113.4, "centre": "Si6", "centre's_charge": 2.09, "centre's_neighbours": [{"atoms": "Si6–O5", "group": "O(Al), which leaves", "length_ang": 1.557, "bond_order": 0.93, "charge": -1.06, "hydrogen_bonds_accepted": 0}, {"atoms": "Si6–F7", "group": "F", "length_ang": 1.602, "bond_order": 0.62, "charge": -0.57, "hydrogen_bonds_accepted": 1, "angle_from_the_leaving_atom": 115}, {"atoms": "Si6–F8", "group": "F", "length_ang": 1.597, "bond_order": 0.64, "charge": -0.58, "hydrogen_bonds_accepted": 0, "angle_from_the_leaving_atom": 113}, {"atoms": "Si6–F9", "group": "F", "length_ang": 1.598, "bond_order": 0.64, "charge": -0.58, "hydrogen_bonds_accepted": 0, "angle_from_the_leaving_atom": 115}]}, {"point": "saddle 1", "what": "Between the two ends of its descents, Si6–O14 forms and H25 moves from O12 to O15.", "unstable_mode_per_cm": "41i", "that_mode_mostly_changes": ["Si6–O14"], "free_energy_at_25_C_kJ_per_mol": {"ωB97M-V": -2.5, "PBE0-D3(BJ)": 9.0, "r²SCAN-D4": -7.4, "LC-ωPBE-D3(BJ)": 3.1, "ωB97M-V in C-PCM": -1.5}, "energy_without_thermal_terms_by_ωB97M-V_kJ_per_mol": -88.6, "centre": "Si6", "centre's_charge": 2.04, "centre's_neighbours": [{"atoms": "Si6–O5", "group": "O(Al), which leaves", "length_ang": 1.561, "bond_order": 0.9, "charge": -1.05, "hydrogen_bonds_accepted": 0}, {"atoms": "Si6–F7", "group": "F", "length_ang": 1.655, "bond_order": 0.56, "charge": -0.59, "hydrogen_bonds_accepted": 1, "angle_from_the_leaving_atom": 105}, {"atoms": "Si6–F8", "group": "F", "length_ang": 1.605, "bond_order": 0.62, "charge": -0.58, "hydrogen_bonds_accepted": 0, "angle_from_the_leaving_atom": 120}, {"atoms": "Si6–F9", "group": "F", "length_ang": 1.605, "bond_order": 0.63, "charge": -0.58, "hydrogen_bonds_accepted": 0, "angle_from_the_leaving_atom": 120}, {"atoms": "Si6–O14", "group": "O(P)", "length_ang": 2.378, "bond_order": 0.2, "charge": -1.05, "hydrogen_bonds_accepted": 0, "angle_from_the_leaving_atom": 87}], "other_changing_bonds": [{"atoms": "O12–H25", "length_ang": 1.046, "bond_order": 0.62}, {"atoms": "O15–H25", "length_ang": 1.477, "bond_order": 0.21}], "other_imaginary_modes_counted_as_real_per_cm": ["20i"]}, {"point": "intermediate 1", "what": "an adduct", "molecules": "AlSiH₁₁PO₁₀F₃ + H₂O", "free_energy_at_25_C_kJ_per_mol": {"ωB97M-V": -33.6, "PBE0-D3(BJ)": -21.9, "r²SCAN-D4": -38.6, "LC-ωPBE-D3(BJ)": -34.0, "ωB97M-V in C-PCM": -27.8}, "energy_without_thermal_terms_by_ωB97M-V_kJ_per_mol": -126.2, "centre": "Si6", "centre's_charge": 1.98, "centre's_neighbours": [{"atoms": "Si6–O5", "group": "O(Al), which leaves", "length_ang": 1.597, "bond_order": 0.8, "charge": -1.08, "hydrogen_bonds_accepted": 0}, {"atoms": "Si6–F7", "group": "F", "length_ang": 1.636, "bond_order": 0.59, "charge": -0.6, "hydrogen_bonds_accepted": 0, "angle_from_the_leaving_atom": 123}, {"atoms": "Si6–F8", "group": "F", "length_ang": 1.8, "bond_order": 0.43, "charge": -0.61, "hydrogen_bonds_accepted": 2, "angle_from_the_leaving_atom": 91}, {"atoms": "Si6–F9", "group": "F", "length_ang": 1.631, "bond_order": 0.6, "charge": -0.6, "hydrogen_bonds_accepted": 0, "angle_from_the_leaving_atom": 122}, {"atoms": "Si6–O14", "group": "O(P)", "length_ang": 1.778, "bond_order": 0.53, "charge": -1.0, "hydrogen_bonds_accepted": 0, "angle_from_the_leaving_atom": 95}]}, {"point": "saddle 2", "what": "Between the two ends of its descents, H22 moves from O3 to O16 and H27 moves from O16 to O5.", "unstable_mode_per_cm": "692i", "that_mode_mostly_changes": ["O16–H27", "O5–H27"], "free_energy_at_25_C_kJ_per_mol": {"ωB97M-V": 6.4, "PBE0-D3(BJ)": 10.9, "r²SCAN-D4": -7.4, "LC-ωPBE-D3(BJ)": 2.6, "ωB97M-V in C-PCM": 11.2}, "energy_without_thermal_terms_by_ωB97M-V_kJ_per_mol": -75.1, "centre": "Si6", "centre's_charge": 2.01, "centre's_neighbours": [{"atoms": "Si6–O5", "group": "OH(Al), which leaves", "length_ang": 1.663, "bond_order": 0.67, "charge": -0.94, "hydrogen_bonds_accepted": 0}, {"atoms": "Si6–F7", "group": "F", "length_ang": 1.634, "bond_order": 0.6, "charge": -0.6, "hydrogen_bonds_accepted": 0, "angle_from_the_leaving_atom": 121}, {"atoms": "Si6–F8", "group": "F", "length_ang": 1.629, "bond_order": 0.6, "charge": -0.59, "hydrogen_bonds_accepted": 0, "angle_from_the_leaving_atom": 120}, {"atoms": "Si6–F9", "group": "F", "length_ang": 1.74, "bond_order": 0.47, "charge": -0.6, "hydrogen_bonds_accepted": 1, "angle_from_the_leaving_atom": 91}, {"atoms": "Si6–O14", "group": "O(P)", "length_ang": 1.746, "bond_order": 0.56, "charge": -1.0, "hydrogen_bonds_accepted": 0, "angle_from_the_leaving_atom": 94}], "other_changing_bonds": [{"atoms": "O5–H27", "length_ang": 1.196, "bond_order": 0.42}, {"atoms": "O16–H27", "length_ang": 1.231, "bond_order": 0.4}]}, {"point": "intermediate 2", "what": "an adduct", "molecules": "AlSiH₁₁PO₁₀F₃ + H₂O", "free_energy_at_25_C_kJ_per_mol": {"ωB97M-V": -11.0, "PBE0-D3(BJ)": -1.0, "r²SCAN-D4": -16.0, "LC-ωPBE-D3(BJ)": -12.5, "ωB97M-V in C-PCM": -1.7}, "energy_without_thermal_terms_by_ωB97M-V_kJ_per_mol": -103.3, "centre": "Si6", "centre's_charge": 2.03, "centre's_neighbours": [{"atoms": "Si6–O5", "group": "OH(Al), which leaves", "length_ang": 1.782, "bond_order": 0.51, "charge": -0.85, "hydrogen_bonds_accepted": 0}, {"atoms": "Si6–F7", "group": "F", "length_ang": 1.676, "bond_order": 0.55, "charge": -0.63, "hydrogen_bonds_accepted": 0, "angle_from_the_leaving_atom": 171}, {"atoms": "Si6–F8", "group": "F", "length_ang": 1.653, "bond_order": 0.56, "charge": -0.58, "hydrogen_bonds_accepted": 1, "angle_from_the_leaving_atom": 87}, {"atoms": "Si6–F9", "group": "F", "length_ang": 1.639, "bond_order": 0.59, "charge": -0.6, "hydrogen_bonds_accepted": 0, "angle_from_the_leaving_atom": 88}, {"atoms": "Si6–O14", "group": "O(P)", "length_ang": 1.647, "bond_order": 0.68, "charge": -0.99, "hydrogen_bonds_accepted": 0, "angle_from_the_leaving_atom": 96}]}, {"point": "saddle 3", "what": "Between the two ends of its descents, Si6–O15 forms.", "unstable_mode_per_cm": "30i", "that_mode_mostly_changes": ["Si6–O15"], "free_energy_at_25_C_kJ_per_mol": {"ωB97M-V": -6.5, "PBE0-D3(BJ)": 6.7, "r²SCAN-D4": -8.3, "LC-ωPBE-D3(BJ)": -6.5, "ωB97M-V in C-PCM": -5.2}, "energy_without_thermal_terms_by_ωB97M-V_kJ_per_mol": -95.5, "centre": "Si6", "centre's_charge": 2.02, "centre's_neighbours": [{"atoms": "Si6–O5", "group": "OH(Al), which leaves", "length_ang": 1.783, "bond_order": 0.51, "charge": -0.84, "hydrogen_bonds_accepted": 0}, {"atoms": "Si6–F7", "group": "F", "length_ang": 1.669, "bond_order": 0.56, "charge": -0.62, "hydrogen_bonds_accepted": 0, "angle_from_the_leaving_atom": 166}, {"atoms": "Si6–F8", "group": "F", "length_ang": 1.638, "bond_order": 0.58, "charge": -0.59, "hydrogen_bonds_accepted": 0, "angle_from_the_leaving_atom": 87}, {"atoms": "Si6–F9", "group": "F", "length_ang": 1.649, "bond_order": 0.58, "charge": -0.6, "hydrogen_bonds_accepted": 0, "angle_from_the_leaving_atom": 86}, {"atoms": "Si6–O14", "group": "O(P)", "length_ang": 1.662, "bond_order": 0.65, "charge": -0.99, "hydrogen_bonds_accepted": 0, "angle_from_the_leaving_atom": 98}, {"atoms": "Si6–O15", "group": "OH₂", "length_ang": 3.29, "bond_order": 0, "charge": -0.73, "hydrogen_bonds_accepted": 1, "angle_from_the_leaving_atom": 71}]}, {"point": "intermediate 3", "what": "an adduct", "molecules": "AlSiH₁₃PO₁₁F₃", "free_energy_at_25_C_kJ_per_mol": {"ωB97M-V": -25.0, "PBE0-D3(BJ)": -12.5, "r²SCAN-D4": -30.1, "LC-ωPBE-D3(BJ)": -29.0, "ωB97M-V in C-PCM": -16.9}, "energy_without_thermal_terms_by_ωB97M-V_kJ_per_mol": -122.6, "centre": "Si6", "centre's_charge": 1.95, "centre's_neighbours": [{"atoms": "Si6–O5", "group": "OH(Al), which leaves", "length_ang": 1.821, "bond_order": 0.45, "charge": -0.84, "hydrogen_bonds_accepted": 0}, {"atoms": "Si6–F7", "group": "F", "length_ang": 1.721, "bond_order": 0.48, "charge": -0.61, "hydrogen_bonds_accepted": 1, "angle_from_the_leaving_atom": 87}, {"atoms": "Si6–F8", "group": "F", "length_ang": 1.674, "bond_order": 0.54, "charge": -0.64, "hydrogen_bonds_accepted": 0, "angle_from_the_leaving_atom": 178}, {"atoms": "Si6–F9", "group": "F", "length_ang": 1.68, "bond_order": 0.53, "charge": -0.64, "hydrogen_bonds_accepted": 0, "angle_from_the_leaving_atom": 89}, {"atoms": "Si6–O14", "group": "O(P)", "length_ang": 1.767, "bond_order": 0.54, "charge": -1.0, "hydrogen_bonds_accepted": 0, "angle_from_the_leaving_atom": 89}, {"atoms": "Si6–O15", "group": "OH₂", "length_ang": 1.849, "bond_order": 0.44, "charge": -0.74, "hydrogen_bonds_accepted": 0, "angle_from_the_leaving_atom": 89}]}, {"point": "saddle 4", "what": "Between the two ends of its descents, H25 moves from O15 to O3.", "unstable_mode_per_cm": "633i", "that_mode_mostly_changes": ["O15–H25", "O3–H25"], "free_energy_at_25_C_kJ_per_mol": {"ωB97M-V": 1.3, "PBE0-D3(BJ)": -1.1, "r²SCAN-D4": -8.9, "LC-ωPBE-D3(BJ)": -5.5, "ωB97M-V in C-PCM": 1.6}, "energy_without_thermal_terms_by_ωB97M-V_kJ_per_mol": -79.3, "centre": "Si6", "centre's_charge": 1.96, "centre's_neighbours": [{"atoms": "Si6–O5", "group": "OH(Al), which leaves", "length_ang": 1.894, "bond_order": 0.4, "charge": -0.86, "hydrogen_bonds_accepted": 0}, {"atoms": "Si6–F7", "group": "F", "length_ang": 1.675, "bond_order": 0.54, "charge": -0.64, "hydrogen_bonds_accepted": 0, "angle_from_the_leaving_atom": 180}, {"atoms": "Si6–F8", "group": "F", "length_ang": 1.68, "bond_order": 0.53, "charge": -0.63, "hydrogen_bonds_accepted": 0, "angle_from_the_leaving_atom": 87}, {"atoms": "Si6–F9", "group": "F", "length_ang": 1.685, "bond_order": 0.53, "charge": -0.64, "hydrogen_bonds_accepted": 0, "angle_from_the_leaving_atom": 88}, {"atoms": "Si6–O14", "group": "O(P)", "length_ang": 1.773, "bond_order": 0.49, "charge": -0.97, "hydrogen_bonds_accepted": 0, "angle_from_the_leaving_atom": 89}, {"atoms": "Si6–O15", "group": "OH", "length_ang": 1.802, "bond_order": 0.48, "charge": -0.78, "hydrogen_bonds_accepted": 1, "angle_from_the_leaving_atom": 88}], "other_changing_bonds": [{"atoms": "O3–H25", "length_ang": 1.2, "bond_order": 0.42}, {"atoms": "O15–H25", "length_ang": 1.219, "bond_order": 0.4}]}, {"point": "intermediate 4", "what": "an adduct", "molecules": "AlSiH₁₃PO₁₁F₃", "free_energy_at_25_C_kJ_per_mol": {"ωB97M-V": -25.8, "PBE0-D3(BJ)": -11.7, "r²SCAN-D4": -28.9, "LC-ωPBE-D3(BJ)": -29.1, "ωB97M-V in C-PCM": -19.4}, "energy_without_thermal_terms_by_ωB97M-V_kJ_per_mol": -123.4, "centre": "Si6", "centre's_charge": 1.94, "centre's_neighbours": [{"atoms": "Si6–O5", "group": "OH(Al), which leaves", "length_ang": 1.81, "bond_order": 0.46, "charge": -0.84, "hydrogen_bonds_accepted": 0}, {"atoms": "Si6–F7", "group": "F", "length_ang": 1.681, "bond_order": 0.53, "charge": -0.64, "hydrogen_bonds_accepted": 0, "angle_from_the_leaving_atom": 179}, {"atoms": "Si6–F8", "group": "F", "length_ang": 1.688, "bond_order": 0.52, "charge": -0.64, "hydrogen_bonds_accepted": 0, "angle_from_the_leaving_atom": 89}, {"atoms": "Si6–F9", "group": "F", "length_ang": 1.737, "bond_order": 0.47, "charge": -0.61, "hydrogen_bonds_accepted": 1, "angle_from_the_leaving_atom": 88}, {"atoms": "Si6–O14", "group": "O(P)", "length_ang": 1.799, "bond_order": 0.5, "charge": -0.99, "hydrogen_bonds_accepted": 0, "angle_from_the_leaving_atom": 89}, {"atoms": "Si6–O15", "group": "OH", "length_ang": 1.784, "bond_order": 0.51, "charge": -0.83, "hydrogen_bonds_accepted": 2, "angle_from_the_leaving_atom": 89}]}, {"point": "saddle 5", "what": "Between the two ends of its descents, Si6–O5 breaks and H23 moves from O12 to O5.", "unstable_mode_per_cm": "562i", "that_mode_mostly_changes": ["O5–H23", "O12–H23"], "free_energy_at_25_C_kJ_per_mol": {"ωB97M-V": 8.9, "PBE0-D3(BJ)": 21.4, "r²SCAN-D4": 3.3, "LC-ωPBE-D3(BJ)": 9.7, "ωB97M-V in C-PCM": 19.5}, "energy_without_thermal_terms_by_ωB97M-V_kJ_per_mol": -72.5, "centre": "Si6", "centre's_charge": 1.99, "centre's_neighbours": [{"atoms": "Si6–O5", "group": "OH(Al), which leaves", "length_ang": 2.851, "bond_order": 0.06, "charge": -0.8, "hydrogen_bonds_accepted": 1}, {"atoms": "Si6–F7", "group": "F", "length_ang": 1.654, "bond_order": 0.57, "charge": -0.61, "hydrogen_bonds_accepted": 0, "angle_from_the_leaving_atom": 73}, {"atoms": "Si6–F8", "group": "F", "length_ang": 1.622, "bond_order": 0.6, "charge": -0.6, "hydrogen_bonds_accepted": 0, "angle_from_the_leaving_atom": 175}, {"atoms": "Si6–F9", "group": "F", "length_ang": 1.712, "bond_order": 0.51, "charge": -0.6, "hydrogen_bonds_accepted": 1, "angle_from_the_leaving_atom": 84}, {"atoms": "Si6–O14", "group": "O(P)", "length_ang": 1.723, "bond_order": 0.58, "charge": -0.99, "hydrogen_bonds_accepted": 0, "angle_from_the_leaving_atom": 80}, {"atoms": "Si6–O15", "group": "OH", "length_ang": 1.714, "bond_order": 0.62, "charge": -0.86, "hydrogen_bonds_accepted": 2, "angle_from_the_leaving_atom": 80}], "other_changing_bonds": [{"atoms": "O5–H23", "length_ang": 1.213, "bond_order": 0.4}, {"atoms": "O12–H23", "length_ang": 1.194, "bond_order": 0.43}], "other_imaginary_modes_counted_as_real_per_cm": ["42i"]}, {"point": "the products' complex", "molecules": "SiH₂PO₅F₃²⁻ + AlH₁₁O₆²⁺", "free_energy_at_25_C_kJ_per_mol": {"ωB97M-V": -18.6, "PBE0-D3(BJ)": -7.7, "r²SCAN-D4": -22.1, "LC-ωPBE-D3(BJ)": -18.0, "ωB97M-V in C-PCM": -10.3}, "energy_without_thermal_terms_by_ωB97M-V_kJ_per_mol": -109.4, "centre": "Si6", "centre's_charge": 2.01, "centre's_neighbours": [{"atoms": "Si6–O5", "group": "OH₂(Al), which leaves", "length_ang": 3.979, "bond_order": 0, "charge": -0.71, "hydrogen_bonds_accepted": 0}, {"atoms": "Si6–F7", "group": "F", "length_ang": 1.723, "bond_order": 0.47, "charge": -0.6, "hydrogen_bonds_accepted": 1}, {"atoms": "Si6–F8", "group": "F", "length_ang": 1.633, "bond_order": 0.61, "charge": -0.6, "hydrogen_bonds_accepted": 0}, {"atoms": "Si6–F9", "group": "F", "length_ang": 1.688, "bond_order": 0.53, "charge": -0.64, "hydrogen_bonds_accepted": 0}, {"atoms": "Si6–O14", "group": "O(P)", "length_ang": 1.674, "bond_order": 0.64, "charge": -0.99, "hydrogen_bonds_accepted": 0}, {"atoms": "Si6–O15", "group": "OH", "length_ang": 1.675, "bond_order": 0.69, "charge": -0.88, "hydrogen_bonds_accepted": 1}]}], "barrier": {"at_25_C_kJ_per_mol": {"ωB97M-V": 42.5, "PBE0-D3(BJ)": 43.3, "r²SCAN-D4": 41.9, "LC-ωPBE-D3(BJ)": 43.7, "ωB97M-V in C-PCM": 47.3}, "range_over_the_methods_kJ_per_mol": 5.4, "that_range_as_percent_of_ωB97M-V's_barrier": 13, "by_ωB97M-V_it_runs": "from intermediate 1 to saddle 5", "its_parts_by_ωB97M-V_kJ_per_mol": {"energy_in_a_vacuum": 49.2, "the_continuum": 4.5, "zero_point_energy": -9.0, "thermal_enthalpy": 0.5, "minus_T_times_entropy": -2.7}, "the_same_rise_by_the_structures'_B3LYP-D4_kJ_per_mol": 51.1}, "rates": [{"celsius": 25, "barrier_by_ωB97M-V_kJ_per_mol": 42.5, "log10_of_the_rate_per_second_with_1_mol_per_L_of_etchant": {"ωB97M-V": 5.3, "PBE0-D3(BJ)": 5.2, "r²SCAN-D4": 5.5, "LC-ωPBE-D3(BJ)": 5.1, "ωB97M-V in C-PCM": 4.5}}, {"celsius": 80, "barrier_by_ωB97M-V_kJ_per_mol": 42.5, "log10_of_the_rate_per_second_with_1_mol_per_L_of_etchant": {"ωB97M-V": 6.6, "PBE0-D3(BJ)": 6.5, "r²SCAN-D4": 6.7, "LC-ωPBE-D3(BJ)": 6.4, "ωB97M-V in C-PCM": 5.9}}, {"celsius": 160, "barrier_by_ωB97M-V_kJ_per_mol": 42.6, "log10_of_the_rate_per_second_with_1_mol_per_L_of_etchant": {"ωB97M-V": 7.8, "PBE0-D3(BJ)": 6.4, "r²SCAN-D4": 7.9, "LC-ωPBE-D3(BJ)": 7.7, "ωB97M-V in C-PCM": 6.6}}], "net_reaction": {"about": "That bond's reaction with the neutral reagent, between separate molecules in the continuum with no explicit water, each at 1 mol/L but for water, which is pure. Against eight measured equilibria, ωB97M-V's net reactions are 28 kJ/mol (109%) too favourable for the four in which HF replaces a borate's OH, and 6 (47%) off on average for the rest.", "smiles": "O=P(O)(O)O + [OH][Al]([OH])(<-[OH2])[O][Si](F)(F)F >> O=P(O)(O)O[Si](F)(F)F + [OH][Al]([OH])([OH])<-[OH2]", "free_energy_at_25_C_kJ_per_mol": {"ωB97M-V": 51.6, "PBE0-D3(BJ)": 52.1, "r²SCAN-D4": 52.1, "LC-ωPBE-D3(BJ)": 52.3, "CCSD(T)": 51.5, "ωB97M-V in C-PCM": 53.5}, "energy_without_thermal_terms_by_ωB97M-V_kJ_per_mol": 59.3}, "other_saddles_or_held_points": {"about": "These are the structures' own B3LYP-D4 energies, with no thermal terms, above the reactants' complex. None is on the paths above.", "list": [{"between": ["the products' complex", "intermediate 3"], "is_a_saddle": true, "energy_kJ_per_mol": 73.4, "changing_bonds_ang": ["O–H 1.04", "O–Si 2.77", "O–H 1.48"]}, {"between": ["the products' complex", "intermediate 2"], "is_a_saddle": false, "energy_kJ_per_mol": 77.7, "changing_bonds_ang": ["O–Si 3.37"]}]}, "starts_in_the_search": 9810, "series": ["SiF₃ bound to a metal through O, in which what changes is the group that leaves", "SiF₃–OAl(OH)₂(H₂O) with each etchant"], "structures_ang": {"the separate cluster": ["O 1.405 0.826 1.718", "Al -0.058 0.468 0.868", "O -1.600 0.454 1.650", "O -0.196 1.809 -0.448", "O 0.146 -1.024 -0.011", "Si 0.246 -2.004 -1.217", "F -0.971 -3.029 -1.301", "F 0.281 -1.276 -2.635", "F 1.555 -2.912 -1.174", "H 1.425 1.574 2.329", "H -1.845 1.190 2.227", "H -0.971 1.849 -1.036", "H 0.582 2.076 -0.970"], "the reactants' complex": ["O 0.290 -0.769 -1.896", "Al -0.713 -0.786 -0.383", "O -0.609 -2.775 -0.382", "O 0.893 -0.785 0.715", "O -1.771 -0.932 1.101", "Si -1.634 -1.161 2.635", "F -0.872 0.000 3.434", "F -3.049 -1.271 3.367", "F -0.860 -2.498 3.048", "O 2.512 0.436 -1.969", "P 2.600 1.708 -1.032", "O 2.367 1.311 0.415", "O 1.261 2.567 -1.404", "O 3.832 2.482 -1.354", "O -2.392 -0.874 -1.432", "O 0.231 2.279 1.855", "O -0.829 1.138 -0.281", "H -0.142 -0.702 -2.757", "H -0.322 -3.190 -1.211", "H 1.443 -1.582 0.676", "H 1.514 0.016 0.619", "H 1.599 -0.068 -1.936", "H 1.097 2.028 1.451", "H 1.269 2.930 -2.305", "H -3.203 -0.642 -0.949", "H -2.444 -0.430 -2.295", "H 0.130 1.692 2.621", "H -1.364 -3.290 -0.053", "H -0.596 1.552 0.603", "H -0.237 1.616 -0.905"], "saddle 1": ["O -0.854 2.833 0.232", "Al -0.248 0.925 0.235", "O -0.236 0.970 2.207", "O -2.216 0.613 0.395", "O 0.148 -0.821 0.246", "Si 0.006 -2.376 0.211", "F -1.214 -2.711 1.277", "F -0.673 -3.105 -1.047", "F 1.102 -3.298 0.937", "O 1.197 -0.416 -2.900", "P 2.244 -1.136 -2.078", "O 2.980 -0.116 -1.119", "O 3.436 -1.636 -3.041", "O 1.799 -2.375 -1.351", "O 1.479 1.487 0.124", "O -0.598 0.913 -1.670", "O -2.294 -0.657 2.767", "H -1.754 3.017 0.548", "H -0.255 1.837 2.644", "H -2.611 0.145 -0.358", "H -2.504 0.139 1.215", "H 3.800 -0.936 -3.609", "H 0.108 0.391 -2.202", "H -0.276 3.512 0.616", "H 2.357 0.550 -0.607", "H 1.649 2.373 -0.222", "H -0.705 1.775 -2.100", "H -0.924 0.409 2.649", "H -2.028 -1.557 2.498", "H -2.915 -0.749 3.504"], "intermediate 1": ["O -0.498 1.867 -1.611", "Al 0.633 0.830 -0.428", "O -2.175 0.234 -2.790", "O 2.019 2.084 -0.973", "O -0.633 -0.294 0.053", "Si -1.159 -1.797 0.176", "F -0.161 -3.090 0.279", "F -1.052 -2.000 -1.610", "F -2.737 -2.186 0.044", "O 1.030 -1.139 2.663", "P -0.445 -0.895 2.920", "O -0.857 0.559 2.958", "O -0.835 -1.470 4.375", "O -1.327 -1.752 1.945", "O 0.208 1.959 1.064", "O 2.028 -0.013 0.608", "O 1.093 -0.314 -1.959", "H -1.175 1.301 -2.104", "H -2.092 0.188 -3.755", "H 1.964 2.534 -1.832", "H 2.956 1.890 -0.801", "H 1.669 -0.487 1.450", "H -0.590 -2.401 4.504", "H -0.980 2.608 -1.210", "H -0.218 1.448 1.845", "H 0.885 2.551 1.426", "H 2.594 -0.648 0.141", "H -1.857 -0.633 -2.459", "H 0.404 -1.003 -2.093", "H 1.307 0.066 -2.827"], "saddle 2": ["O 1.919 1.563 -2.174", "Al 0.757 0.975 -0.688", "O -0.730 1.462 -1.588", "O 2.475 0.705 0.210", "O -0.161 0.284 0.810", "Si 0.111 -0.839 2.006", "F 1.076 -2.129 1.733", "F -0.485 -0.588 3.501", "F 1.543 0.011 2.509", "O -0.817 -2.569 -0.731", "P -1.901 -2.401 0.309", "O -2.426 -3.855 0.761", "O -3.135 -1.645 -0.108", "O -1.315 -1.772 1.627", "O 0.888 2.781 0.124", "O -2.434 0.873 0.242", "O 0.864 -0.793 -1.416", "H 2.756 2.022 -1.990", "H 1.494 2.034 -2.909", "H 2.367 0.475 1.167", "H 3.076 0.046 -0.176", "H -2.051 1.200 -0.631", "H -1.713 -4.473 0.993", "H -0.738 2.344 -1.983", "H 1.487 2.931 0.875", "H 0.047 3.211 0.351", "H -1.314 0.554 0.642", "H -2.850 -0.022 0.051", "H 1.047 -0.885 -2.363", "H 0.163 -1.499 -1.157"], "intermediate 2": ["O 1.273 1.669 -1.413", "Al 1.148 0.213 -0.097", "O 0.763 1.509 1.240", "O -0.374 -2.602 -1.557", "O -0.656 -0.019 -0.673", "Si -2.213 0.847 -0.684", "F -3.609 1.744 -0.926", "F -1.343 2.220 -0.984", "F -2.719 -0.215 -1.825", "O -1.392 -1.474 1.906", "P -2.106 -0.105 2.267", "O -3.305 -0.386 3.110", "O -1.082 0.873 2.816", "O -2.627 0.496 0.871", "O 1.765 -0.974 -1.532", "O 3.054 0.554 0.222", "O 0.990 -1.176 1.043", "H 1.975 2.332 -1.304", "H 0.676 2.446 1.010", "H -0.790 -2.936 -2.367", "H -0.412 -3.335 -0.921", "H 3.311 0.933 1.080", "H 0.429 2.152 -1.507", "H 0.013 1.274 1.927", "H 1.917 -0.568 -2.402", "H -0.766 -0.958 -0.952", "H 3.696 -0.146 0.017", "H 1.140 -1.731 -1.678", "H 1.658 -1.262 1.734", "H -0.418 -1.373 1.577"], "saddle 3": ["O 3.093 -0.698 -0.548", "Al 1.330 -0.472 -0.338", "O 1.127 0.444 -2.020", "O 1.603 1.179 0.609", "O -0.595 -0.308 -0.160", "Si -1.938 0.853 0.010", "F -3.202 1.918 -0.224", "F -0.906 2.007 -0.524", "F -2.903 -0.345 -0.586", "O -0.685 -0.899 2.932", "P -1.002 0.568 2.853", "O -1.868 0.907 4.154", "O 0.165 1.511 2.724", "O -2.027 0.860 1.669", "O -1.237 0.473 -3.182", "O 1.249 -1.474 1.307", "O 0.848 -2.197 -1.257", "H 3.361 -1.477 -1.051", "H 0.246 0.454 -2.503", "H 1.073 1.342 1.463", "H 2.082 -1.561 1.796", "H 0.956 -2.231 -2.222", "H -2.104 1.846 4.246", "H 1.836 0.334 -2.672", "H -1.563 -0.424 -3.358", "H -0.955 -1.207 -0.220", "H 0.506 -1.293 1.978", "H -1.256 0.918 -4.044", "H 1.517 1.983 0.073", "H 1.250 -3.009 -0.905"], "intermediate 3": ["O 3.106 -0.266 -1.289", "Al 1.223 -0.086 -0.856", "O 1.627 1.080 0.472", "O 1.259 -1.686 0.190", "O -0.638 -0.015 -0.638", "Si -1.887 1.112 0.057", "F -1.243 2.329 -0.976", "F -2.994 2.186 0.707", "F -2.967 0.609 -1.128", "O -0.827 -2.141 1.597", "P -1.662 -1.044 2.214", "O -2.844 -1.824 2.979", "O -0.944 -0.108 3.163", "O -2.413 -0.184 1.137", "O -0.645 1.690 1.299", "O 0.994 1.389 -2.125", "O 0.976 -1.269 -2.418", "H 3.717 0.447 -1.037", "H 2.100 0.705 1.228", "H 2.055 -1.897 0.702", "H 0.436 -1.860 0.785", "H -3.447 -1.238 3.466", "H 3.396 -0.620 -2.146", "H 0.188 1.904 -1.879", "H -0.720 1.168 2.157", "H 0.345 1.525 0.994", "H 0.698 -2.187 -2.266", "H 1.722 2.024 -2.223", "H -1.084 -0.802 -0.984", "H 0.474 -0.940 -3.182"], "saddle 4": ["O 1.824 1.934 2.391", "Al 1.048 0.939 1.226", "O 0.995 1.514 -0.463", "O -0.630 0.619 1.832", "O 1.743 -0.694 0.957", "Si 1.889 -1.776 -0.591", "F 2.027 -2.734 -1.958", "F 1.495 -3.081 0.390", "F 3.531 -1.929 -0.244", "O -2.192 -0.944 -1.405", "P -1.230 -1.795 -0.497", "O -1.570 -3.295 -0.874", "O -1.489 -1.632 0.966", "O 0.187 -1.433 -0.949", "O 2.216 -0.268 -1.524", "O -2.482 2.388 1.191", "O -1.600 1.615 -1.301", "H 2.698 2.301 2.201", "H 0.095 1.623 -0.863", "H -1.016 -0.288 1.552", "H -1.344 1.308 1.674", "H -1.996 0.048 -1.404", "H -1.401 -3.542 -1.801", "H -3.390 2.184 1.470", "H 1.603 0.694 -1.094", "H 3.158 -0.044 -1.561", "H -2.023 1.990 -0.492", "H -2.321 3.302 1.477", "H 2.066 -1.172 1.737", "H -1.890 2.167 -2.044"], "intermediate 4": ["O 1.203 0.160 -2.611", "Al 0.289 0.861 -1.025", "O -0.401 1.768 0.522", "O 2.086 1.288 -0.361", "O 0.545 -0.776 -0.145", "Si 0.849 -1.465 1.502", "F 1.136 -2.087 3.036", "F 1.685 -2.738 0.775", "F 2.313 -0.532 1.564", "O -2.520 -0.779 1.781", "P -2.149 -2.114 0.990", "O -3.069 -3.228 1.333", "O -2.291 -1.779 -0.541", "O -0.672 -2.412 1.343", "O -0.038 -0.083 2.198", "O 0.236 2.609 -1.900", "O -1.301 0.288 -1.654", "H 2.105 0.444 -2.833", "H -1.349 1.971 0.472", "H 2.291 2.201 -0.101", "H 2.351 0.696 0.387", "H -1.674 -0.345 2.096", "H 0.703 0.092 -3.441", "H 0.346 3.417 -1.370", "H -0.280 1.139 1.319", "H 0.250 0.134 3.096", "H -1.942 0.933 -1.980", "H 0.707 2.750 -2.738", "H 0.478 -1.505 -0.780", "H -1.887 -0.908 -0.936"], "saddle 5": ["O -0.873 -2.649 -0.293", "Al -1.177 -1.008 0.804", "O 0.722 -0.948 1.224", "O -1.552 0.672 1.751", "O -0.715 0.011 -0.679", "Si 0.809 2.418 -0.571", "F -0.540 2.731 -1.474", "F 1.588 3.840 -0.611", "F -0.156 2.758 0.802", "O 3.305 0.031 -1.317", "P 2.127 0.296 -2.373", "O 1.024 -0.762 -2.150", "O 2.708 0.310 -3.738", "O 1.514 1.679 -1.958", "O 1.768 1.417 0.438", "O -1.644 -2.012 2.197", "O -3.049 -1.012 0.166", "H -0.761 -3.466 0.221", "H 1.194 -0.122 0.932", "H -1.573 0.648 2.720", "H -1.070 1.487 1.482", "H 3.048 0.392 -0.438", "H 0.133 -0.402 -1.442", "H -1.145 -1.892 3.015", "H 1.002 -1.141 2.132", "H -0.173 -2.648 -0.968", "H -3.227 -1.279 -0.752", "H 1.823 1.734 1.353", "H -1.428 0.414 -1.195", "H -3.683 -1.495 0.722"], "the products' complex": ["O 0.744 2.963 0.995", "Al 0.248 1.828 -0.543", "O 0.956 0.397 0.487", "O 2.103 1.963 -1.241", "O -0.154 0.615 -2.017", "Si 0.158 -3.029 -0.450", "F -0.677 -1.877 -1.423", "F -0.235 -4.159 -1.562", "F 1.017 -4.198 0.414", "O -2.461 -0.785 0.872", "P -1.502 -1.624 1.670", "O -2.386 -2.379 2.771", "O -0.355 -0.887 2.313", "O -0.929 -2.826 0.806", "O 1.504 -2.038 -0.561", "O -0.213 3.310 -1.416", "O -1.493 1.496 0.188", "H 0.844 2.566 1.876", "H 1.282 -0.406 0.005", "H 2.850 1.683 -0.686", "H 2.344 2.820 -1.630", "H -0.340 -0.336 -1.807", "H 0.230 3.780 1.111", "H -1.876 -2.930 3.389", "H 0.445 0.015 1.274", "H 2.293 -2.396 -0.126", "H -1.879 0.585 0.437", "H -0.761 3.189 -2.201", "H 0.455 0.623 -2.773", "H -2.212 2.038 -0.172"]}, "run_times": ["search by a learned potential (OrbMol-v2) plus a model of solvation (30 atoms): 720 s on 32 vCPUs (Intel Xeon).", "convergence of saddles, with the descents to their ends, by B3LYP-D4 in C-PCM water, in PySCF, 13 runs (30 atoms): 695 to 2,403 s each on 16 vCPUs (AMD EPYC, Intel Xeon).", "relaxation of the lowest candidates by B3LYP-D4 in C-PCM water, in PySCF, 14 runs (30 atoms): 83 to 1,262 s each on 16 vCPUs (AMD EPYC, Intel Xeon).", "search by a learned potential (OrbMol-v2) plus a model of solvation, 6 runs (11 to 30 atoms): 78 to 2,495 s each on 16 vCPUs (AMD EPYC, Intel Xeon).", "vibrations by B3LYP-D4 in C-PCM water, in PySCF, 12 runs (30 atoms): 848 to 1,876 s each on 32 vCPUs (AMD EPYC, Intel Xeon).", "def2-TZVPD single points in PySCF, in four functionals in SMD water, and in ωB97M-V also in C-PCM and a vacuum, 24 runs (30 atoms): 1,076 to 2,386 s each on 8 vCPUs (AMD EPYC, Intel Xeon).", "relaxation of the lowest candidates by B3LYP-D4 in C-PCM water, in PySCF, 6 runs (8 to 17 atoms): 66 to 437 s each on 4 vCPUs (AMD EPYC, Intel Xeon).", "vibrations by B3LYP-D4 in C-PCM water, in PySCF, 4 runs (11 to 17 atoms): 85 to 213 s each on 16 vCPUs (AMD EPYC, Intel Xeon).", "def2-TZVPD single points in PySCF, in four functionals in SMD water, and in ωB97M-V also in C-PCM and a vacuum, 6 runs (8 to 17 atoms): 113 to 293 s each on 4 vCPUs (AMD EPYC, Intel Xeon).", "search by a learned potential (OrbMol-v2) plus a model of solvation, 2 runs (8 to 10 atoms): 161 to 229 s each on 4 vCPUs (AMD EPYC).", "vibrations by B3LYP-D4 in C-PCM water, in PySCF, 2 runs (8 to 10 atoms): 79 to 184 s each on 4 vCPUs (AMD EPYC)."]}